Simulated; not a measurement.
{"formula": "ScSnF7", "space_group": "P2_1", "property": "spin–orbit splittings at the band edges", "method": {"name": "r²SCAN with spin–orbit coupling", "program": "dft", "known_error": "In our tests on 11 semiconductors with no atom heavier than tellurium, r²SCAN's split-off energies were typically 5% under the measured ones (in Carrier and Wei, arXiv:cond-mat/0403409), while its gaps are usually too narrow, and its spin splittings have had only one test against measurement (Sakano et al., arXiv:1205.3005)."}, "notes": ["The bands, and so the gap, were made self-consistent with spin–orbit coupling, with no atom moved.", "The remaining notes are on the crystal's structure and ground state.", "The gap of a halide in r²SCAN is typically 25 to 35% too narrow, by our tests."], "structure": {"cell": {"a": 5.666, "b": 5.449, "c": 7.939, "beta": 104.25}, "sites": [["Sc", "2a", 0.1457, 0, 0.1868], ["Sn", "2a", 0.3229, -0.0012, 0.7289], ["F", "2a", 0.0205, 0.2567, 1.0009], ["F", "2a", 0.0421, 0.7745, 0.7009], ["F", "2a", 0.1199, 0.2972, 0.7126], ["F", "2a", 0.2743, 0.9902, 0.4772], ["F", "2a", 0.3831, 0.9777, 0.9811], ["F", "2a", 0.3828, 0.7041, 0.2529], ["F", "2a", 0.4529, 0.2168, 0.2626]], "relaxed_in": "r²SCAN", "starting_structure": "a guess, made by putting other elements into another crystal's structure, and relaxing or resizing it with learned potentials"}, "values": {"r²SCAN_gap_without_the_coupling_eV": 5.96, "r²SCAN_gap_with_the_coupling_eV": 5.96, "valence_top_at": "Γ", "conduction_bottom_at": "Γ", "valence_spin_splitting_meV": 1, "valence_spin_splitting_coefficient_α_eV_Å": "under 0.05", "conduction_spin_splitting_meV": 0, "conduction_spin_splitting_coefficient_α_eV_Å": "under 0.05"}, "ground_state": {"method": "r²SCAN", "program": "dft", "energy_above_hull_meV_per_atom": 5, "magnetic_order": "none"}, "notes_on_the_results": {"notes": ["Without the coupling, neither edge is a threefold level that lies clear of the other bands, so no split-off energy is given.", "Spins at the valence edge: the band's two branches lie 1.1 meV apart. The edge lies 0.184 Å⁻¹ from Γ, where time reversal makes them meet, and under 1 meV higher than the band there. Near Γ they have no splitting that is linear in k, or one with a coefficient under 0.05 eV Å. The fit gives about 0.005, which is too small to be resolved here.", "Spins at the conduction edge: the band's two branches lie within 1 meV of each other. Near Γ they have no splitting that is linear in k, or one with a coefficient under 0.05 eV Å.", "The remaining notes are on the crystal's structure and ground state.", "The crystal lies 5 meV per atom above another structure of this formula, one built by analogy with a form of SmSnF₇, in space group P2_1/c."]}, "run_times": {"this_property": ["r²SCAN+SOC single point with band energies (18 atoms, 36 k-points, with a search for the band edges over many further k-points): 49 s on 16 vCPUs (AMD EPYC)."]}}